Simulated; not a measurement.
{"formula": "ZnGa2S4", "space_group": "I-4", "property": "the gap in a hybrid whose share of exact exchange follows the crystal's screening", "method": {"name": "a dielectric-dependent hybrid, starting from the crystal as relaxed in r²SCAN", "program": "dft", "run_in": "DD-r²SCANH with spin–orbit coupling", "in_general": "DD-r²SCANH is r²SCAN with a share 1/ε∞ of exact exchange at every range. Elements beyond Ni bring spin–orbit coupling, except beside some lanthanides. Zero-point motion, narrowing wide gaps by up to 1 eV, is omitted. Allowing for both, over 39 solids (Riemelmoser et al., 2026, Nat. Commun. 17, 8323) its mean error was 0.1 eV for gaps under 4.5 eV and 0.4 above. HSE06 rivals it only below 2 eV. The DFT code gives the permittivity and the levels, and our own scripts find the band edges among them.", "caveats": ["This hybrid has no fitted number, but its authors chose r²SCAN as its base by agreement with measured band gaps, and this crystal may have been among those compared."]}, "notes": ["The DFT code calculated the crystal as relaxed in r²SCAN, with no atom moved, in the dielectric-dependent hybrid DD-r²SCANH, which here is r²SCAN with 18.2% exact exchange at every range."], "values": {"band_gap_by_DD-r²SCANH_in_eV": 4.07, "excess_of_the_least_direct_gap_over_the_band_gap_by_DD-r²SCANH_in_eV": 0, "electronic_permittivity_by_r²SCAN": 5.51}, "structure": {"cell": {"a": 5.311, "c": 10.399}, "sites": [["Zn", "2a", 0, 0, 0], ["Ga", "2b", 0, 0, 0.5], ["Ga", "2c", 0, 0.5, 0.25], ["S", "8g", 0.241, 0.2503, 0.6301]], "relaxed_in": "r²SCAN", "starting_structure": "a calculated one from the Materials Project"}, "notes_on_the_results": {"notes": ["That share is the inverse of the electronic permittivity, which by perturbation theory in r²SCAN is 5.51, the mean of the principal values 5.47, 5.47 and 5.58.", "Band gap in DD-r²SCANH, with spin–orbit coupling: 4.07 eV, direct, at Γ. Without the coupling the band gap is 4.10 eV."]}, "run_times": {"this_calculation": ["r²SCAN DFPT permittivity and Born charges with their ground state (7 atoms, 5×5×5 k-mesh, further k-points of its own for the field's response): 11 s on 16 vCPUs (AMD EPYC).", "r²SCAN-based global hybrid single point with band energies (7 atoms, 75 k-points, bands at 5 k-points): 50 s on 16 vCPUs (Intel Xeon).", "r²SCAN+SOC single point with band energies (7 atoms, 36 k-points, with a search for the band edges over many further k-points): 15 s on 4 vCPUs (Intel Xeon 6975P-C).", "r²SCAN-based global hybrid+SOC single point (7 atoms, 75 k-points): 96 s on 16 vCPUs (Intel Xeon).", "Together these used 43 vCPU-minutes."]}}